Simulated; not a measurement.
{"formula": "LaTi2Al20", "space_group": "Fd-3m", "property": "surface energy and work function", "of": {"face": "(1 0 0)", "terminations": ["La (out of LaAl4), with 4 Al at 0.97 Å beneath it as cut", "2 Al, with 4 Al (out of LaAl4) at 0.71 Å and 2 Al at 1.43 Å beneath it as cut"]}, "method": {"name": "r²SCAN on a slab", "program": "dft", "known_error": "In our r²SCAN tests, work functions were 0.2 eV too low on average and up to 0.7 (37 faces of 16 crystals), and five elements' mean surface energies within 21% of measurement; compounds' are untested."}, "notes": ["The surface stress is rough: in our test on one face of a metal, it went from 0.8 to 1.9 N/m with the mesh and the thickness.", "The cut isn't flat, but goes round some atoms.", "The slab's two sides differ, so its energy and stress are their means, and any pair of numbers is in the order of the terminations.", "The slab is bare and stoichiometric. A learned potential (PET-OMat) chose its cut and starting positions, from which r²SCAN relaxed it, with its middle held. A reconstruction may have been missed, and no other thickness was tried."], "values": {"mean_surface_energy_J_per_m2": 1.32, "work_function_eV": [3.51, 4.39], "mean_tensile_surface_stress_averaged_over_directions_N_per_m": 2.0, "outer_atoms_move_out_from_slab_middle_A": [{"La": -0.15}, {"Al": -0.09}]}, "structure": {"origin_choice": 2, "cell": {"a": 14.653}, "sites": [["La", "8a", 0.125, 0.125, 0.125], ["Ti", "16d", 0.5, 0.5, 0.5], ["Al", "16c", 0, 0, 0], ["Al", "48f", 0.4873, 0.125, 0.125], ["Al", "96g", 0.0589, 0.0589, 0.3262]], "relaxed_in": "r²SCAN", "starting_structure": "a measured one from the Crystallography Open Database", "slab": {"atoms": 92, "thickness_A": 14.7, "surface_cell": {"a": 10.36, "b": 10.36, "gamma": 90.0}}}, "ground_state": {"method": "r²SCAN", "program": "dft", "energy_above_hull_meV_per_atom": 0, "magnetic_order": "none"}, "notes_on_the_results": {"notes": ["The cut breaks 35.4 Al–Al (2.73 to 3.14 Å), 9.3 La–Al (3.17 to 3.25 Å) and 5.6 Ti–Al (2.60 to 2.82 Å) bonds per nm², for the two new faces together.", "Another cut of this face gives 1.29 J/m², as the mean of its two sides."]}, "run_times": {"this_property": ["The learned potential PET-OMat, first guess at the structure, which DFT may not use (46 atoms): 7 s on 4 vCPUs (AMD EPYC).", "The learned potential PET-OMat, screening and relaxations of candidate slabs, 4 runs: from 66 s (at most 112 atoms, 1 face) to 4.0 min (at most 200 atoms, 4 faces) on 16 vCPUs, summing to 8.8 min.", "r²SCAN relaxation in a fixed cell, 5 runs (92 atoms, cell with vacuum): from 53 s (16 k-points, 5 steps) to 2.3 min (12 k-points, 6 steps) on 16 vCPUs (AMD EPYC), summing to 7.8 min.", "r²SCAN single point, 8 runs: from 49 s (46 atoms, 288 k-points) to 2.3 min (92 atoms, 24 k-points, cell with vacuum) on 16 vCPUs, summing to 12 min.", "Together these used 7.7 vCPU-hours.", "These runs were for 5 cuts of its faces together."]}}